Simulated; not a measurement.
{"formula": "Mn3Pd12Te", "space_group": "P4/mmm", "property": "magnetic ground state among collinear orders", "method": {"name": "r²SCAN", "program": "dft", "known_error": "On metals of V to Ni other than oxides and halides in our tests, it told rightly whether a magnet has a net moment or is an antiferromagnet in 82 of 96, made strong magnets' net moments 14% too large on average, and gave moments to 13 of 22 that have no magnetic order. Its competing phases and elements may have used any of our builds. Put on one zero, their energies agreed within 0.13 meV per atom in nine of ten, but about one magnetic run in fifty ended in another state."}, "notes": ["The moments are spins alone, and a site's is that within a sphere whose radius is about 0.4 of its atom's shortest bond.", "A label such as Mn1 counts that element's sites, in the structure's order.", "The values with spin–orbit coupling rest on a further run, with no atom moved and the spins started along c. All the others leave it out.", "Moments that are too large can reverse the polarisation's sign, as they do in iron.", "In our tests r²SCAN made most magnetic metals' net moments too large, a few by over half. A weak moment can be several times too large, and even a large one may not be real."], "caution": "Some of these results are doubtful; see the notes after them.", "structure": {"cell": {"a": 3.939, "c": 15.778}, "sites": [["Mn", "1a", 0, 0, 0], ["Mn", "2g", 0, 0, 0.2428], ["Pd", "1c", 0.5, 0.5, 0], ["Pd", "1d", 0.5, 0.5, 0.5], ["Pd", "2h", 0.5, 0.5, 0.2446], ["Pd", "4i", 0, 0.5, 0.1218], ["Pd", "4i", 0, 0.5, 0.3672], ["Te", "1b", 0, 0, 0.5]], "relaxed_in": "r²SCAN", "starting_structure": "a calculated one from the Alexandria database"}, "values": {"magnetic_order": "ferromagnetic", "kind_of_order_is_decided_in_this_method": false, "net_moment_μB_per_formula_unit": 15.03, "magnetisation_T": 0.72, "site_moments_μB": {"Mn1": 4.16, "Mn2": 4.2, "Pd1": 0.3, "Pd2": 0.05, "Pd3": 0.2, "Pd4": 0.26, "Pd5": 0.15}, "spin_polarisation_at_fermi_level_percent": -37, "with_spin_orbit": {"sizes_of_spin_moments_μB": {"Mn": 4.18, "Pd": {"from": 0.04, "to": 0.3}}, "net_spin_moment_μB_per_formula_unit": 14.93}, "without_it_on_the_same_k_points": {"sizes_of_spin_moments_μB": {"Mn": 4.19, "Pd": {"from": 0.05, "to": 0.31}}, "net_spin_moment_μB_per_formula_unit": 15.05}, "list_of_orders": [{"order": "parallel spins", "energy_meV_per_magnetic_atom": 0}, {"order": "spins opposed in none of the Mn1–Mn2 pairs at 3.83 Å, none of the Mn1–Mn1 pairs at 3.94 Å and all of the Mn2–Mn2 pairs at 8.12 Å", "energy_meV_per_magnetic_atom": 2.6}, {"order": "spins opposed in none of the Mn1–Mn2 pairs at 3.83 Å, 1/4 of the Mn1–Mn1 pairs at 3.94 Å and none of the Mn2–Mn2 pairs at 8.12 Å", "energy_meV_per_magnetic_atom": 13.7}, {"order": "spins opposed in all of the Mn1–Mn2 pairs at 3.83 Å, none of the Mn1–Mn1 pairs at 3.94 Å and none of the Mn2–Mn2 pairs at 8.12 Å", "energy_meV_per_magnetic_atom": 36}]}, "ground_state": {"method": "r²SCAN", "program": "dft", "energy_above_hull_meV_per_atom": 30}, "notes_on_the_results": {"notes": ["By their coarse meshes of k-points, the list's energies can be several meV off.", "The polarisation is averaged over about 0.1 eV, and is negative since it favours the minority spin.", "The magnetic order is undecided, since the lowest states are too close to rank with confidence. One of them has opposed spins and no net moment, and the values are for another. The pairs that Te bridges at over 140° are Pd–Te–Pd at 5.75 Å (180°).", "This is the lowest state found from 15 collinear starts. The list's distances and energies, per Mn, are from rougher runs with fewer k-points, on the structure relaxed from parallel spins. With the full k-points, and relaxed only where that promised a gain, the best other state lies 0.1 meV per Mn higher. The list leaves out further states, from +16.8 up."]}}